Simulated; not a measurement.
{"formula": "C3F4", "space_group": "Pbcn", "property": "spin–orbit splittings at the band edges", "method": {"name": "r²SCAN with spin–orbit coupling", "program": "dft", "known_error": "In our tests on 11 semiconductors with no atom heavier than tellurium, r²SCAN's split-off energies were typically 5% under the measured ones (in Carrier and Wei, arXiv:cond-mat/0403409), while its gaps are usually too narrow, and its spin splittings have had only one test against measurement (Sakano et al., arXiv:1205.3005)."}, "notes": ["The bands, and so the gap, were made self-consistent with spin–orbit coupling, with no atom moved.", "The crystal has an inversion, which with time reversal keeps every level twofold, so no band's spins are split.", "Coordinates of k are in the reciprocal axes of the conventional cell.", "The remaining notes are on the crystal's structure and ground state.", "A real form can lie above another if it is made at high pressure or temperature. DFT can also misrank two forms, as r²SCAN puts rutile above anatase, and hcp Co above bcc.", "In a crystal of molecules, the gap in r²SCAN+rVV10 was typically 35 to 45% narrower than by G₀W₀ in our tests."], "structure": {"cell": {"a": 7.969, "b": 4.954, "c": 8.04}, "sites": [["C", "4c", 0, 0.0842, 0.25], ["C", "8d", 0.0579, 0.346, 0.1927], ["F", "8d", 0.0953, 0.086, 0.8455], ["F", "8d", 0.1574, 0.4776, 0.0929]], "relaxed_in": "r²SCAN+rVV10", "starting_structure": "a measured one from the Crystallography Open Database"}, "values": {"r²SCAN_gap_without_the_coupling_eV": 5.56, "r²SCAN_gap_with_the_coupling_eV": 5.56, "valence_top_at": "zone-boundary point k = (0, 0.5, 0)", "conduction_bottom_at": "Γ", "valence_spin_splitting_meV": 0, "valence_spin_splitting_coefficient_α_eV_Å": 0, "conduction_spin_splitting_meV": 0, "conduction_spin_splitting_coefficient_α_eV_Å": 0}, "ground_state": {"method": "r²SCAN+rVV10", "program": "dft", "energy_above_hull_meV_per_atom": 649, "magnetic_order": "none"}, "notes_on_the_results": {"notes": ["Without the coupling, neither edge is a threefold level that lies clear of the other bands, so no split-off energy is given.", "The remaining notes are on the crystal's structure and ground state.", "Its volume ends 10% smaller than in the measured structure from which it began. The calculation leaves out thermal and zero-point expansion.", "Another structure of this formula, a measured one (COD 7150448) in space group P2_1/c, made of separate C₆F₈ molecules, lies 299 meV per atom below the crystal."]}, "run_times": {"this_property": ["r²SCAN single point (28 atoms, 45 k-points): 9 s on 4 vCPUs (AMD EPYC).", "r²SCAN single point (28 atoms, 128 k-points): 8 s on 16 vCPUs (AMD EPYC).", "r²SCAN single point with band energies, 2 runs (28 atoms, 45 k-points): 7 s (bands at 15 k-points) and 11 s (bands at 55 k-points) on 16 vCPUs (AMD EPYC).", "r²SCAN single point with band energies (28 atoms, 45 k-points, bands at 7 k-points): 9 s on 4 vCPUs (AMD EPYC).", "r²SCAN+SOC single point with band energies (28 atoms, 45 k-points, with a search for the band edges over many further k-points): 11 s on 16 vCPUs (AMD EPYC).", "Together these used 11 vCPU-minutes."]}}